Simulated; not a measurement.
{"guest": "Mo", "face": "ZrSi₂(021)", "about": "Mo in place of Si, from the face inwards. That bears on whether it gathers at the face of a growing film of ZrSi2, or is buried in it. The face was cut from the crystal with a = 3.70, b = 14.79, c = 3.67 Å, with Si outermost.", "method": "Plane-wave PAW DFT in VASP 6.6.1, with its usual datasets at 450 eV. rev-vdW-DF2 made the structures, from the proposals of the learned potential PET-MAD. RPBE, BEEF-vdW and r²SCAN+rVV10 are single points on those, with all lengths scaled to each one's own lattice. The face is an ideal one, in a small cell with no other defect, and energies are electronic unless they say otherwise. The slab is Zr16Si32, 12.2 Å thick with its lowest 16 atoms held, in a cell of 0.61 nm² by 25.7 Å. Its k-mesh is 3×3 for structures and 4×5 shifted for energies, which are extrapolated from a Gaussian smearing of 0.2 eV, and have a dipole correction. The slab's runs have no spin, and each state was tested for a magnet from one start in rev-vdW-DF2. Against rev-vdW-DF2's, lengths are +0.7% in RPBE, +0.0% in BEEF-vdW, -0.2% in r²SCAN+rVV10. The guest is counted from solid Mo, and the atom that it replaces from solid Si, which needn't be in equilibrium with this compound.", "search": "One Si atom was replaced in each of 4 of its planes, which belong to 2 unlike sublattices. Energies are compared within each. At each site, PET-MAD relaxed 32 starts up to 1.5 Å off the site, and DFT the lowest one or two that stayed within 2.4 Å of it and left the other atoms on theirs. Any structure in which whole planes of the film had slid was set aside, even if lower, since these values are for the unfaulted film. The guest may be lower between the atoms, on top of the face, or where a neighbour has filled the site, none of which is sought here, and nor is any barrier.", "known_errors": ["Our check against measurements, mostly quoted ones, had only lone atoms in pure metals, with no halogen and only two on a lattice site. It added the interstitials' zero-point energies. For the deepest H's energy against the enthalpy of solution in the bulk, in 14 cases (H), rev-vdW-DF2 was off by a mean 0.11 eV (24% of their mean size), and by 21% in the changes between them, which met our mark. The first figure is 42% in RPBE, 52% in BEEF-vdW and 23% in r²SCAN+rVV10. For the face's state against the deepest, beside the enthalpy of segregation, in 15 cases (C, S, Si and H), rev-vdW-DF2 was off by a mean 0.29 eV (23% of their mean size), and by 56% in the changes between them, which missed our mark. The first figure is 25% in RPBE, 25% in BEEF-vdW and 30% in r²SCAN+rVV10. Those on a lattice site were off by 0.70 eV (50%) and 0.75 eV (79%), against measurements that we had marked beforehand as weak.", "In random samples, the differences between a case's states and tops moved by a mean 0.01 eV (1% of their mean size) and at most 0.10 eV, in 174 cases, with two more k-points each way in rev-vdW-DF2. Lone atoms' formation energies then moved by a mean 0.01 eV (1% of their mean size) and at most 0.14 eV, in 171 cases. The Bader charges' grid wasn't tested.", "Our DFT code, a second code with its own datasets, differed on the energies between states and tops by a mean 0.02 eV (1% of their mean size) and at most 0.14 eV, in 122 cases, and in r²SCAN+rVV10 by a mean 0.02 eV (1% of their mean size) and at most 0.15 eV, in 122 cases. It didn't repeat the formation energies.", "On lattice sites, a larger slab moved those differences in rev-vdW-DF2 by a mean 0.11 eV (13% of their mean size) and at most 0.53 eV, in 18 cases, and the formation energies by a mean 0.09 eV (5% of their mean size) and at most 0.59 eV, in 20 cases.", "Between the atoms, a larger slab moved those differences in rev-vdW-DF2 by a mean 0.08 eV (4% of their mean size) and at most 0.37 eV, in 9 cases, and the formation energies by a mean 0.05 eV (4% of their mean size) and at most 0.20 eV, in 9 cases.", "With three times the starts, on the same potential, 1 of 119 states and 1 of 15 tops were new or over 0.05 eV lower."], "sites": [{"site_under_the_outermost_atoms_Å": 0.0, "sublattice": "A", "the_guest_lies": "in the site", "formation_energy_eV": {"rev-vdW-DF2": 2.73, "RPBE": 2.58, "BEEF-vdW": 2.56, "r²SCAN+rVV10": 2.88, "range": "0.32 eV, 12% of their mean size", "signs": "agree"}, "energy_over_that_at_5.6_Å_eV": {"rev-vdW-DF2": 0.66, "RPBE": 0.64, "BEEF-vdW": 0.61, "r²SCAN+rVV10": 0.84, "range": "0.23 eV, 33% of their mean size", "signs": "agree"}, "in_rev-vdW-DF2": {"move_off_the_site_Å": 0.15, "height_over_the_clean_face's_outermost_atoms_Å": 0.14, "nearest_neighbours_Å": {"Si": [2.43], "Zr": [2.82, 2.82, 2.85, 2.86]}, "bader_charge_e": -0.52, "largest_move_of_a_film_atom_Å": 0.08, "it_and_its_neighbours_Å": "Mo 0.00 0.00 0.14; Si -0.20 -0.04 -2.28; Zr -2.16 1.35 -1.06; Zr -1.37 -2.15 -1.06; Zr 2.03 -1.41 -1.29; Zr 1.24 2.14 -1.29"}}, {"site_under_the_outermost_atoms_Å": 0.4, "sublattice": "B", "the_guest_lies": "beside or over the vacancy, rather than in it", "formation_energy_eV": {"rev-vdW-DF2": 1.7, "RPBE": 1.44, "BEEF-vdW": 1.6, "r²SCAN+rVV10": 1.55, "range": "0.26 eV, 17% of their mean size", "signs": "agree"}, "energy_over_that_at_5.3_Å_eV": {"rev-vdW-DF2": -1.08, "RPBE": -1.03, "BEEF-vdW": -1.06, "r²SCAN+rVV10": -1.18, "range": "0.15 eV, 14% of their mean size", "signs": "agree"}, "in_rev-vdW-DF2": {"move_off_the_site_Å": 1.7, "height_over_the_clean_face's_outermost_atoms_Å": -2.1, "nearest_neighbours_Å": {"Si": [2.38, 2.39, 2.41, 2.41], "Zr": [2.79, 2.91, 3.04, 3.1, 3.22]}, "bader_charge_e": -0.42, "largest_move_of_a_film_atom_Å": 1.43, "it_and_its_neighbours_Å": "Mo 0.00 0.00 -2.10; Si 1.60 0.49 -3.78; Si 0.88 -1.55 -0.50; Si -2.06 -0.32 -3.30; Si 0.12 2.38 -1.74; Zr 2.48 0.76 -1.07; Zr -1.76 -2.15 -1.23; Zr -0.04 -1.71 -4.61; Zr -2.59 1.51 -1.29; Zr -0.84 1.87 -4.57"}}, {"site_under_the_outermost_atoms_Å": 5.3, "sublattice": "B", "the_guest_lies": "beside or over the vacancy, rather than in it", "formation_energy_eV": {"rev-vdW-DF2": 2.78, "RPBE": 2.48, "BEEF-vdW": 2.65, "r²SCAN+rVV10": 2.73, "range": "0.30 eV, 11% of their mean size", "signs": "agree"}, "in_rev-vdW-DF2": {"move_off_the_site_Å": 1.71, "height_over_the_clean_face's_outermost_atoms_Å": -3.58, "nearest_neighbours_Å": {"Si": [2.33, 2.33, 2.42, 2.49], "Zr": [2.86, 2.87, 2.88, 3.05, 3.06]}, "bader_charge_e": -0.52, "largest_move_of_a_film_atom_Å": 0.35, "it_and_its_neighbours_Å": "Mo 0.00 0.00 -3.58; Si -1.31 1.92 -3.78; Si -0.38 -2.29 -3.77; Si 1.99 0.45 -2.28; Si -1.73 -0.39 -1.83; Zr 1.54 2.29 -4.34; Zr 2.38 -1.41 -4.34; Zr -2.63 -0.61 -4.59; Zr -0.09 1.83 -1.14; Zr 0.71 -1.69 -1.12"}}, {"site_under_the_outermost_atoms_Å": 5.6, "sublattice": "A", "the_guest_lies": "beside or over the vacancy, rather than in it", "formation_energy_eV": {"rev-vdW-DF2": 2.07, "RPBE": 1.94, "BEEF-vdW": 1.95, "r²SCAN+rVV10": 2.04, "range": "0.13 eV, 6% of their mean size", "signs": "agree"}, "in_rev-vdW-DF2": {"move_off_the_site_Å": 0.83, "height_over_the_clean_face's_outermost_atoms_Å": -5.92, "nearest_neighbours_Å": {"Si": [2.67, 2.69, 2.8, 2.81, 2.84, 2.88], "Zr": [2.73, 2.73, 2.75, 2.75]}, "bader_charge_e": -0.15, "largest_move_of_a_film_atom_Å": 0.43, "it_and_its_neighbours_Å": "Mo 0.00 0.00 -5.92; Si 1.04 0.23 -3.47; Si 2.54 0.56 -6.58; Zr 0.44 2.06 -7.65; Zr 1.27 -1.69 -7.65; Zr -1.29 1.69 -4.18; Zr -0.46 -2.08 -4.18; Si -2.24 1.37 -6.90; Si -1.45 -2.20 -6.91; Si -2.69 -0.60 -5.24; Si -1.03 -0.24 -8.60"}}], "doubts": ["Some of these results are doubtful; see the notes after them."], "notes_on_the_results": {"doubts": ["The state at 0.4 Å has one of the film's atoms 1.4 Å off its site, so its energy includes that rearrangement."]}, "run_times": ["rev-vdW-DF2 single points on a crystal at several volumes in VASP, 3 runs (1 to 6 atoms): 353 to 877 s each on 16 vCPUs (AMD EPYC).", "RPBE single points on a crystal at several volumes in VASP, 3 runs (1 to 6 atoms): 23 to 248 s each on 16 vCPUs (AMD EPYC, Intel Xeon).", "BEEF-vdW single points on a crystal at several volumes in VASP, 3 runs (1 to 6 atoms): 395 to 932 s each on 16 vCPUs (AMD EPYC, Intel Xeon).", "r²SCAN+rVV10 single points on a crystal at several volumes in VASP, 3 runs (1 to 6 atoms): 94 to 2,069 s each on 16 vCPUs (AMD EPYC).", "a search with the learned potential PET-MAD, 5 runs (48 atoms): 29 to 52 s each on 16 vCPUs (AMD EPYC, Intel Xeon).", "rev-vdW-DF2 relaxation of a slab in VASP, with the learned potential PET-MAD choosing the steps, 8 runs (48 atoms): 374 to 1,495 s each on 16 vCPUs (AMD EPYC, Intel Xeon).", "rev-vdW-DF2 single point on a slab in VASP, with Bader's charges by critic2, 5 runs (48 atoms): 412 to 601 s each on 16 vCPUs (AMD EPYC, Intel Xeon).", "RPBE, BEEF-vdW and r²SCAN+rVV10 single points on a slab in VASP, 5 runs (48 atoms): 1,363 to 2,208 s each on 16 vCPUs (AMD EPYC, Intel Xeon).", "rev-vdW-DF2 test for spin in VASP, 5 runs (48 atoms): 938 to 1,126 s each on 16 vCPUs (AMD EPYC, Intel Xeon)."]}